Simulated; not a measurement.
{"formula": "RbAcSnS4", "space_group": "P2_1/m", "property": "refractive index and optical absorption", "method": {"name": "r²SCAN+rVV10 by independent particles, moved to HSE06's gap, without excitons, local fields, phonons or spin–orbit coupling", "program": "dft", "known_error": "In our tests on 54 crystals with direct gaps over 1.2 eV, it missed the refractive index measured below the gap by 3% on average, while Abbe numbers were about a quarter too high, and absorption near the edge was often only half the measured."}, "notes": ["The onsets share the error of HSE06's gap. In our tests on 150 semiconductors to which it gave 1 to 4 eV, HSE06 missed the measured gap by 0.3 eV on average, and was up to about 1 eV too narrow in ionic ones.", "The remaining notes are on the crystal's structure and ground state.", "The gap in r²SCAN+rVV10 is typically 20 to 30% too narrow, by our tests."], "values": {"refractive_index_at_long_wavelengths": 2.16, "electronic_permittivity": 4.65, "refractive_index_at_589_nm": 2.24, "refractive_index_at_589_nm_by_polarisation": {"at 31° from c": 2.2, "along b": 2.24, "at 14° from a": 2.29}, "birefringence_at_long_wavelengths": 0.08, "birefringence_at_589_nm": 0.097, "abbe_number": 17, "onset_of_direct_absorption_at_1_per_μm_eV": 3.38, "onset_above_band_gap_eV": 0.1, "onset_of_direct_absorption_at_10_per_μm_eV": 4.01, "direct_absorption_at_589_nm_per_μm": 0, "efficiency_of_an_ideal_solar_cell_0.5_μm_thick_by_direct_absorption_percent": 1.7}, "structure": {"cell": {"a": 7.062, "b": 6.893, "c": 9.044, "beta": 107.61}, "sites": [["Rb", "2e", 0.2344, 0.25, 0.4367], ["Ac", "2e", 0.2656, 0.25, 0.9427], ["Sn", "2e", 0.719, 0.25, 0.8118], ["S", "2e", 0.9208, 0.25, 0.0787], ["S", "2e", 0.9213, 0.25, 0.6471], ["S", "4f", 0.4904, 0.5135, 0.7781]], "relaxed_in": "r²SCAN+rVV10", "starting_structure": "a calculated one from the Alexandria database"}, "ground_state": {"method": "r²SCAN+rVV10", "program": "dft", "energy_above_hull_meV_per_atom": 14, "magnetic_order": "none"}, "notes_on_the_results": {"notes": ["Every transition is moved up by 0.61 eV, which makes the least direct gap 3.34 eV, as in HSE06. The band gap in HSE06 is 3.27 eV, and without phonons nothing is absorbed between the two.", "The transition across r²SCAN+rVV10's least direct gap, at Γ, is allowed: its Kane energy 2|p|²/m is 1.85 eV, as a mean over polarisations.", "Some polarisation reaches 1 per μm at 3.34 eV, and at 3.94 eV all of them do, a spread of 0.60 eV. The first polarisation lies along b and the last at 30° from c, 90° apart.", "Up to 10 eV, the mean ε₂, smoothed by 0.1 eV, has a peak of 9.4 at 6.8 eV."]}, "run_times": {"this_property": ["HSE06 single point with band energies (14 atoms, 24 k-points, bands at 3 k-points): 23 s on 32 vCPUs (Intel Xeon).", "r²SCAN+rVV10 single point with independent-particle optics, 2 runs (14 atoms, 40 k-points): 75 s (1 k-point for the optics, 55 empty bands) and 30 min (98 empty bands, k·p interpolation between the k-points) on 4 vCPUs (Intel Xeon).", "Together these used 2.3 vCPU-hours."]}}